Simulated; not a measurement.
{"formula": "Mn5Si3", "space_group": "P6_3/mcm", "property": "orbital make-up of the electronic states", "method": {"name": "r²SCAN, with Löwdin's projections of the states", "program": "our DFT code", "known_error": "In our tests on 61 crystals, our DFT code and VASP agreed within 0.05 eV on a centre and 1 point on a share nine times in ten, but another choice of orbitals often changes a share by 10 to 60% of itself, and typically moves a centre by 0.1 eV, or by 0.3 for an early metal's d and 0.7 for a metal's p."}, "notes": ["Our DFT code projects the states on free atoms' orbitals, made orthogonal by Löwdin's method, and our own script averages over energy, so counts and shares are approximate.", "A shell's centre is the mean energy of the middle 80% of its filled states, over all its element's atoms, and its marks are the means around their 10% and 90% points. Its count includes its share of the bonds, so a formally empty shell has one too.", "Energies are from the Fermi level, and states are counted down to −12 eV, or −17 for Si 3p. A shell may have gaps between its marks, so its centre is a mean and needn't be a level. Weight in a distant band can pull a mark far out, and the centre too.", "Densities of states are of both spins, and are converged to about 5%, except beside narrow peaks and in dips. Those at the Fermi level are averaged over about 0.1 eV, so beside a steep edge they take in its tail.", "The rest of the states lies in shells that aren't named, such as most elements' outer s, or in no orbital, as between the atoms. Most metals' empty p shells aren't projected on, so their neighbours' counts and shares take in part of that weight.", "The remaining notes are on the crystal's structure and ground state.", "r²SCAN can give a metal moments that are too large, or that the real one lacks, and can choose the wrong order.", "r²SCAN's large moments on Mn made several metals' volumes over 5% too large in our tests."], "structure": {"cell": {"a": 6.961, "c": 4.822}, "sites": [["Mn", "4d", "1/3", "2/3", 0], ["Mn", "6g", 0.2428, 0, 0.25], ["Si", "6g", 0.5999, 0, 0.25]], "relaxed_in": "r²SCAN", "starting_structure": "a measured one from the Crystallography Open Database"}, "values": {"filled_shells": {"Mn 3d": {"electrons_per_atom": 5.9, "centre_eV": -2.5, "lower_mark_eV": -4.8, "upper_mark_eV": -0.8}, "Si 3p": {"electrons_per_atom": 3.2, "centre_eV": -4.32, "lower_mark_eV": -7.6, "upper_mark_eV": -1.7}}, "states_at_the_fermi_level_per_eV_per_atom": 0.35, "mean_states_per_eV_per_atom_in_ranges_from_the_fermi_level": {"−1.5 to 0 eV": 0.76, "−0.3 to 0 eV": 0.37, "0 to 0.3 eV": 0.47, "0 to 1.5 eV": 0.56}, "shares_at_the_fermi_level_percent": {"Mn 3d": 75, "Si 3p": 14, "the rest": 11}, "states_at_the_fermi_level_per_eV_per_atom_of_its_element": {"Mn 3d": 0.42, "Si 3p": 0.13}}, "ground_state": {"method": "r²SCAN", "program": "our DFT code", "energy_above_hull_meV_per_atom": 0, "magnetic_order": "ferromagnetic"}, "notes_on_the_results": {"notes": ["Within 1.5 eV of the Fermi level the density of states, per eV and atom and averaged over about 0.1 eV, is highest (1.29) at −0.95 eV. Within 1.5 eV of the Fermi level it is lowest (0.34) at −0.05 eV."]}, "run_times": {"this_property": ["Our DFT code, r²SCAN single point with density of states (16 atoms, 288 k-points, 1,694-point k-mesh for the density of states, spin-polarised): 56 s on 16 vCPUs (AMD EPYC)."]}}